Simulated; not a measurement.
{"formula": "Nb6Zn7", "space_group": "R-3m", "property": "dilute substitutional solute", "of": {"solute": "Al"}, "method": {"name": "r²SCAN supercell, relaxed in a fixed cell and corrected for its strain", "program": "dft", "known_error": "In pure non-magnetic metals, plain r²SCAN missed 22 measured heats of solution by 0.13 eV on average and up to 0.5, 32 changes of volume by 0.6 Å³ and up to 3.8, with transition metals' the worst, and 18 bindings with a vacancy by 0.07 eV and up to 0.2, and all three heats at saturation were 0.3 to 0.7 eV too high; no compound was checked."}, "notes": ["One atom of Al took the place of one of Zn or Nb in a supercell of 52 atoms that repeats every 10.1 Å, and the atoms were relaxed in the fixed cell. Each of five unlike sites was calculated.", "An element's sites are numbered in the order in which the structure lists them."], "structure": {"cell": {"a": 5.049, "c": 27.27}, "sites": [["Nb", "6c", 0, 0, 0.1648], ["Nb", "6c", 0, 0, 0.3508], ["Nb", "6c", 0, 0, 0.4554], ["Zn", "3a", 0, 0, 0], ["Zn", "18h", 0.1641, 0.8359, 0.7419]], "relaxed_in": "r²SCAN", "starting_structure": "a calculated one from the Materials Project"}, "values": {"replaces": "Zn", "site": ["Zn", "3a", 0, 0, 0], "heat_of_solution_from_its_element_eV": -1.05, "chemical_potential_of_the_replaced_atom_for_that_heat_from_its_element_eV": -0.38, "heat_of_solution_at_saturation_eV": -0.1, "change_of_volume_Å3_per_solute_atom": 1.0}, "ground_state": {"method": "r²SCAN", "program": "dft", "energy_above_hull_meV_per_atom": 0, "magnetic_order": "none"}, "notes_on_the_results": {"notes": ["Its heat of solution on Zn1 is −1.05 eV, counted from fcc Al (space group Fm-3m), so dissolving it gives off heat. That is for the growth of the host that favours the solute most, with a chemical potential, counted from the element at 0 K, of −0.38 eV for Zn, in equilibrium with elemental Nb. The heat would be −1.00 eV on Zn2, −0.26 eV on Nb1, 0.35 eV on Nb3 and 0.71 eV on Nb2, in the growth that favours each. So those differences needn't be site preferences. The Al prefers the site of Zn1 to that of Nb1 by 0.87 eV where the host is grown poorest in Zn, and the site of Zn1 to that of Nb1 by 0.71 eV where it is poorest in Nb. At saturation the heat on Zn1 is −0.10 eV, with chemical potentials, counted from the elements at 0 K, of −0.87 eV for Al and −0.30 eV for Zn, in equilibrium with solid NbZn₂ from the Materials Project and solid Nb₂Al from the Materials Project. With little or no cost even then, it may dissolve far beyond the dilute limit, or form a compound that isn't listed.", "With the Al on Zn1, relaxing moves the nearest atoms: 6 Zn by 0.03 Å outwards; 6 Nb by 0.01 Å inwards. The Al stays on the site, and as nearest neighbours has 6 Zn at 2.56 Å and 6 Nb at 2.94 Å. By the cell's stress and the host's bulk modulus, each atom of Al would swell the crystal by 1.0 Å³, or 6% of a mean atom's volume. This state has no moments, and no run started with one on the solute.", "On Zn2 the Al would change the volume by +1.3 Å³, and has 5 Zn at 2.50 to 2.58 Å and 7 Nb at 2.84 to 2.97 Å. On Nb1 it would change the volume by −2.2 Å³, and has 6 Zn at 2.89 to 2.97 Å and 9 Nb at 2.91 to 3.16 Å. On Nb3 it would change the volume by −2.1 Å³, and has 2 Nb at 2.55 to 2.80 Å and 6 Zn at 2.78 Å. On Nb2 it would change the volume by +0.0 Å³, and has 12 Zn at 2.84 to 3.06 Å and 4 Nb at 2.93 to 3.06 Å.", "No site between the atoms was calculated. Each cell was relaxed again after the Al had been pushed 0.3 Å off its place, so that no symmetry could hold it. That gained no more than 0.02 eV. A lower form may still have been missed. Zero-point motion and the entropy of vibrations are left out."]}, "run_times": {"this_property": ["Choice of a supercell: 2 s on 16 vCPUs (AMD EPYC).", "r²SCAN single point, 13 runs: from 12 s (13 atoms, 864 k-points) to 3.0 min (52 atoms, 6×6×6 k-mesh) on 16 vCPUs (AMD EPYC), summing to 13 min.", "r²SCAN relaxation in a fixed cell, 15 runs (52 atoms, 25 k-points): from 15 s (4 steps) to 2.4 min (5 steps) on 16 vCPUs (AMD EPYC), summing to 11 min.", "Together these used 6.2 vCPU-hours.", "Its runs, timed or not, include those on the perfect crystal, but not any shared ones behind its elements' energies and its competing phases."]}}